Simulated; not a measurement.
{"formula": "SrPdIn2", "space_group": "Cmcm", "property": "dilute substitutional solute", "of": {"solute": "Si"}, "method": {"name": "r²SCAN supercell, relaxed in a fixed cell and corrected for its strain", "program": "dft", "known_error": "In pure non-magnetic metals, plain r²SCAN missed 22 measured heats of solution by 0.13 eV on average and up to 0.5, 32 changes of volume by 0.6 Å³ and up to 3.8, with transition metals' the worst, and 18 bindings with a vacancy by 0.07 eV and up to 0.2, and all three heats at saturation were 0.3 to 0.7 eV too high; no compound was checked."}, "notes": ["One atom of Si took the place of one of In or Pd or Sr in a supercell of 48 atoms that repeats every 11.0 Å, and the atoms were relaxed in the fixed cell. Each of three unlike sites was calculated."], "caution": "Some of these results are doubtful; see the notes after them.", "values": {"replaces": "In", "heat_of_solution_from_its_element_eV": -0.03, "chemical_potential_of_the_replaced_atom_for_that_heat_from_its_element_eV": -0.63, "heat_of_solution_at_saturation_eV": 0.69, "change_of_volume_Å3_per_solute_atom": -6.6}, "structure": {"cell": {"a": 4.53, "b": 11.004, "c": 7.934}, "sites": [["Sr", "4c", 0, 0.0592, 0.25], ["Pd", "4c", 0, 0.78, 0.25], ["In", "8f", 0, 0.3461, 0.0548]], "relaxed_in": "r²SCAN", "starting_structure": "a calculated one from the Materials Project"}, "ground_state": {"method": "r²SCAN", "program": "dft", "energy_above_hull_meV_per_atom": 0, "magnetic_order": "none"}, "notes_on_the_results": {"notes": ["Its heat of solution on In is −0.03 eV, counted from Si (space group Fd-3m), so dissolving it gives off heat. That is for the growth of the host that favours the solute most, with a chemical potential, counted from the element at 0 K, of −0.63 eV for In, in equilibrium with solid SrPdIn from the Materials Project. The heat would be 0.51 eV on Pd and 1.55 eV on Sr, in the growth that favours each. So those differences needn't be site preferences. The Si prefers the site of In to that of Pd by 0.55 eV where the host is grown poorest in In, and the site of In to that of Pd by 0.23 eV where it is poorest in Pd or Sr. At saturation the heat on In is 0.69 eV, with chemical potentials, counted from the elements at 0 K, of −0.40 eV for Si and −0.31 eV for In, in equilibrium with solid SrIn₂ from the Materials Project and solid SrPd₂InSi (structure by analogy). That heat depends on how stable solid SrPd₂InSi really is, for which only a predicted structure was used. The higher the heat at saturation, the less dissolves.", "With the Si on In, relaxing moves the nearest atoms: 3 Pd by 0.21 Å inwards on average; 3 In by between 0.02 Å inwards and 0.09 Å outwards. The Si ends 0.29 Å off the site, and as nearest neighbours has 3 Pd at 2.50 to 2.54 Å and 3 In at 3.04 to 3.14 Å. By the cell's stress and the host's bulk modulus, each atom of Si would shrink the crystal by 6.6 Å³, or 27% of a mean atom's volume. This state has no moments, and no run started with one on the solute.", "On Pd the Si would change the volume by +1.8 Å³, and has 6 In at 2.85 to 2.91 Å and 3 Sr at 3.17 to 3.32 Å. On Sr it would change the volume by −8.5 Å³, ends 1.05 Å off the site, and has 2 Pd at 2.41 to 2.48 Å.", "No site between the atoms was calculated. Each cell was relaxed again after the Si had been pushed 0.3 Å off its place, so that no symmetry could hold it. That lowered the cell's energy by 0.15 eV for the lone Si on Sr, and the results above are for that form. A lower form may still have been missed. Zero-point motion and the entropy of vibrations are left out."]}, "run_times": {"this_property": ["Choice of a supercell: 3 s on 16 vCPUs (AMD EPYC).", "r²SCAN single point, 11 runs: from 27 s (8 atoms, 864 k-points) to 4.3 min (48 atoms, 144 k-points) on 16 vCPUs (AMD EPYC), summing to 17 min.", "r²SCAN relaxation in a fixed cell, 10 runs (48 atoms, 16 k-points): from 32 s (5 steps) to 99 s (7 steps) on 16 vCPUs (AMD EPYC), summing to 9.4 min.", "Together these used 7.0 vCPU-hours.", "Its runs, timed or not, include those on the perfect crystal, but not any shared ones behind its elements' energies and its competing phases."]}}